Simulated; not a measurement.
{"formula": "Pd9AuAl2", "space_group": "P4/mmm", "property": "Bader charges", "method": {"name": "r²SCAN, with Bader's analysis of the density", "program": "our DFT code", "known_error": "In our tests on over 100 crystals, our DFT code's and VASP's mean charges of an element differed by 0.01 e in the median, and by about 0.3 e at most, in perchlorates, where our DFT code's match a calculation with all the electrons."}, "notes": ["Sites are numbered by element in the order of the structure's list, and are given only where an element's atoms differ by 0.05 e or more.", "A Bader charge is not an oxidation state: in a salt it's usually smaller, and in an alloy it also counts how the atoms share the space.", "Our own script averages the atoms' charges, and gives any maximum of the density on a bond between two like atoms of a non-metal or metalloid to those atoms.", "Electrons between the atoms, as in an electride, count as an atom's unless the density has a maximum there.", "The values leave out spin–orbit coupling."], "values": {"mean_charges_e": {"Pd": -0.38, "Au": -0.17, "Al": 1.78}, "charges_of_unlike_sites_e": {"Pd1": -0.01, "Pd2": -0.61, "Pd3": -0.45, "Pd4": -0.32}, "mean_basin_volumes_Å3": {"Pd": 16.3, "Au": 17.3, "Al": 7.1}}, "structure": {"cell": {"a": 3.939, "c": 11.48}, "sites": [["Pd", "1a", 0, 0, 0], ["Pd", "2e", 0, 0.5, 0.5], ["Pd", "2g", 0, 0, 0.3374], ["Pd", "4i", 0, 0.5, 0.1759], ["Au", "1c", 0.5, 0.5, 0], ["Al", "2h", 0.5, 0.5, 0.3354]], "relaxed_in": "r²SCAN", "starting_structure": "a calculated one from the Alexandria database"}, "ground_state": {"method": "r²SCAN", "program": "our DFT code", "energy_above_hull_meV_per_atom": 35, "magnetic_order": "none"}, "run_times": {"this_property": ["Our DFT code, r²SCAN single point with Bader charges (12 atoms, 486 k-points): 27 s on 4 vCPUs (AMD EPYC)."]}}